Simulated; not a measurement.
{"formula": "LiNiGa", "space_group": "P6_3/mmc", "property": "optical response and colour of a metal", "method": {"name": "r²SCAN", "program": "dft", "known_error": "In our tests on 21 metals, its reflectance near 633 nm missed the measured one by 4 percentage points in the median, but by 19 to 28 in copper, TiN and AuAl₂, and in an earlier test by 38 in VN."}, "notes": ["The spectrum is that of independent particles, without local fields or spin–orbit coupling. The free electrons' damping isn't calculated, but taken as 0.1 eV. The transitions between bands are smeared by 0.1 eV, and their lifetimes, which would smooth peaks and dips, are left out.", "A reflectance is a flat surface's at normal incidence, and the colour is that of its mirror reflection in daylight. They and ε are means over polarisations. The film is free-standing and has that mean ε, and the sunlight is AM1.5G. The sphere is far smaller than the wavelength, and a value for a range is a mean over photon energy.", "The lowest plasmon is taken as the first energy at which ε₁ rises through zero with an ε₂ under 2, or under 5 if that zero is sharp. The strongest peak of energy loss can lie far higher. Over 8 eV ε₁ often grazes zero, so the plasmon can be many eV wide, and another zero could have counted. Its energy hasn't been tested against measurement."], "caution": "The crystal's structure or ground state is in some doubt; see the notes after the results.", "structure": {"cell": {"a": 4.195, "c": 4.913}, "sites": [["Li", "2a", 0, 0, 0], ["Ni", "2c", "1/3", "2/3", 0.25], ["Ga", "2d", "1/3", "2/3", 0.75]], "relaxed_in": "r²SCAN", "starting_structure": "a calculated one from the Alexandria database"}, "values": {"unscreened_plasma_energy_of_free_electrons_eV": 6.67, "least_unscreened_plasma_energy_over_polarisations_eV": 6.6, "polarisation_of_plasmon_and_onset": "none, as they are those of the mean ε", "lowest_plasmon_eV": 14.16, "interband_onset_eV": null, "reflectance_percent": {"450 nm": 46, "550 nm": 56, "633 nm": 66, "650 nm": 68}, "permittivity_at_633_nm": {"ε1": -9.0, "ε2": 10}, "interband_ε2": {"0.5 eV": 33, "0.75 eV": 31, "1 eV": 21, "1.25 eV": 19, "1.5 eV": 16, "2 eV": 9.4, "3 eV": 11, "5 eV": 6.1}, "plasmonic_quality_−ε1/ε2_at_633_nm": 0.89, "colour_CIELAB": {"L*": 80, "a*": 5, "b*": 11, "C*": 12}, "sunlight_absorbed_by_an_opaque_piece_percent": 32, "daylight_through_a_10_nm_film_percent": 39, "width_of_hyperbolic_range_eV": 0.0, "absorption_of_a_small_sphere_in_water_um2_per_um3": {"400 to 700 nm": 25, "700 to 1350 nm": 4.5}, "mean_interband_ε2_from_800_to_2500_nm": 23}, "ground_state": {"method": "r²SCAN", "program": "dft", "energy_above_hull_meV_per_atom": 44, "magnetic_order": "none"}, "notes_on_the_results": {"notes": ["The free electrons' plasma energy is 6.67 eV (6.6 across c and 6.8 along c). The mean ε₁ first rises through zero at 2.62 eV, but with an ε₂ of 10 that is too damped to count as a plasmon. The lowest zero that is sharp, or has little loss, is the plasmon at 14.16 eV.", "Up to 8 eV, the mean ε₂ of the transitions between bands has local peaks of 13 at 2.8 eV, 12 at 3.7 eV and 7.3 at 6.0 eV. It is already over 1 at 0.3 eV, the lowest energy that is looked at, so no onset is given. A clear window, in which it stays under 1 just above the plasmon, is looked for only where the plasmon lies under 5 eV.", "At 633 nm, by axis, ε is −10 + 9.3i across c and −6.5 + 12i along c. Depending on the polarisation, it reflects 70% across c and 59% along c, a contrast of 11 points.", "The absorption of a small sphere of it in water has no strong, clear peak between 0.5 and 5 eV, but rises to 84 μm² per μm³ by 5 eV. The sphere's plasmon needs ε₁ near −3.5 and a small ε₂.", "From 3.14 eV to 3.70 eV, ε₁ is negative for one polarisation and positive for another, and that is the widest of several such stretches. But to count as hyperbolic it has to be larger in size than ε₂ in both, and no such range is 0.05 eV wide. Within that stretch it comes nearest at 3.40 eV, where ε is 2.5 + 8.3i across c and −4.8 + 11i along c.", "The remaining notes are on the crystal's structure and ground state.", "Another structure of this formula, one built by analogy with a form of LiMgNi₂Ga₂, in space group P-3m1, lies 38 meV per atom below the crystal."]}, "run_times": {"this_property": ["r²SCAN single point with independent-particle optics (6 atoms, 1,089 k-points, 71 bands, k·p interpolation between the k-points): 27 s on 4 vCPUs (AMD EPYC)."]}}